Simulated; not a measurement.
{"formula": "CaBi2Te4", "space_group": "R-3m", "property": "Bader charges", "method": {"name": "r²SCAN+rVV10, with Bader's analysis of the density", "program": "our DFT code", "known_error": "In our tests on over 100 crystals, our DFT code's and VASP's mean charges of an element differed by 0.01 e in the median, and by about 0.3 e at most, in perchlorates, where our DFT code's match a calculation with all the electrons."}, "notes": ["Sites are numbered by element in the order of the structure's list, and are given only where an element's atoms differ by 0.05 e or more.", "A Bader charge is not an oxidation state: in a salt it's usually smaller, and in an alloy it also counts how the atoms share the space.", "Our own script averages the atoms' charges, and gives any maximum of the density on a bond between two like atoms of a non-metal or metalloid to those atoms.", "The values leave out spin–orbit coupling.", "The remaining notes are on the crystal's structure and ground state.", "Without spin–orbit coupling, the gap in r²SCAN+rVV10 of a compound of Pb, Bi or Po can be far wider than the real one, as it is in PbTe and Bi₂Te₃.", "With spin–orbit coupling a gap in r²SCAN+rVV10 is usually too narrow, so it needn't be nearer the real one than the gap without."], "values": {"mean_charges_e": {"Ca": 1.45, "Bi": 0.83, "Te": -0.78}, "charges_of_unlike_sites_e": {"Te1": -0.46, "Te2": -1.1}, "mean_basin_volumes_Å3": {"Ca": 14.8, "Bi": 27.1, "Te": 43.0}}, "structure": {"cell": {"a": 4.423, "c": 42.693}, "sites": [["Ca", "3a", 0, 0, 0], ["Bi", "6c", 0, 0, 0.4251], ["Te", "6c", 0, 0, 0.1311], ["Te", "6c", 0, 0, 0.2898]], "relaxed_in": "r²SCAN+rVV10", "starting_structure": "a calculated one, made by putting other elements into a structure from the Materials Project or the Crystallography Open Database and relaxing it with the learned potential PET-OMat"}, "ground_state": {"method": "r²SCAN+rVV10", "program": "our DFT code", "energy_above_hull_meV_per_atom": 23, "magnetic_order": "none"}, "run_times": {"this_property": ["Our DFT code, r²SCAN+rVV10 single point with Bader charges (7 atoms, 169 k-points): 20 s on 4 vCPUs (AMD EPYC)."]}}